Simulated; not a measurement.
{"formula": "Li4CoGeO6", "space_group": "C2", "property": "magnetic ground state among collinear orders", "method": {"name": "r²SCAN+U (U = 2.3 eV on Co)", "program": "dft", "known_error": "On oxides and halides with a U in our tests, it told rightly whether a magnet has a net moment or is an antiferromagnet in 158 of 184, missed measured ordered moments by 0.3 μB on average, and gave an order to 10 of 11 that really have none. Its competing phases and elements may have used any of our builds. Put on one zero, their energies agreed within 0.13 meV per atom in nine of ten, but about one magnetic run in fifty ended in another state."}, "notes": ["The moments are spins alone, and a site's is that within a sphere whose radius is about 0.4 of its atom's shortest bond.", "A label such as O2 counts that element's sites, in the structure's order.", "In our tests on oxides, the gap in r²SCAN with a U missed measured ones by 0.5 eV on average, and was about as often too wide as too narrow."], "caution": "Some of these results are doubtful; see the notes after them.", "structure": {"cell": {"a": 4.921, "b": 8.458, "c": 5.01, "beta": 109.5}, "sites": [["Li", "2a", 0, 0, 0], ["Li", "2a", 0, 0.3214, 0], ["Li", "2a", 0, 0.6401, 0], ["Li", "2b", 0, 0.1549, 0.5], ["Co", "2b", 0, 0.4867, 0.5], ["Ge", "2b", 0, 0.8245, 0.5], ["O", "4c", 0.2137, 0.6565, 0.7241], ["O", "4c", 0.2494, 0.8392, 0.2788], ["O", "4c", 0.2469, 0.4767, 0.2756]], "relaxed_in": "r²SCAN+U (U = 2.3 eV on Co)", "starting_structure": "a calculated one from the Open Quantum Materials Database"}, "values": {"magnetic_order": "ferromagnetic", "kind_of_order_is_decided_in_this_method": false, "net_moment_μB_per_formula_unit": 1.0, "magnetisation_T": 0.12, "site_moments_μB": {"Co": 0.96, "O2": 0.03, "O3": -0.05}, "list_of_orders": [{"order": "parallel spins", "energy_meV_per_magnetic_atom": 0}, {"order": "spins opposed in none of the Co–Co pairs at 4.89 Å and all at 5.01 Å", "energy_meV_per_magnetic_atom": 0.1}, {"order": "spins opposed in all of the Co–Co pairs at 4.89 Å and none at 5.01 Å", "energy_meV_per_magnetic_atom": 0.6}, {"order": "spins opposed in all of the Co–Co pairs at 4.89 Å and all at 5.01 Å", "energy_meV_per_magnetic_atom": 0.8}]}, "ground_state": {"method": "r²SCAN+U", "program": "dft", "energy_above_hull_meV_per_atom": 0}, "notes_on_the_results": {"notes": ["By their coarse meshes of k-points, the list's energies can be several meV off.", "The magnetic order is undecided, since the lowest states are too close to rank with confidence. One of them has opposed spins and no net moment, and the values are for another.", "This is the lowest state found from 12 collinear starts. The list's distances and energies, per Co, are from rougher runs with fewer k-points, on the structure relaxed from parallel spins. With the full k-points, and relaxed only where that promised a gain, the best other state lies 0.1 meV per Co higher. The gap depends on the order: in r²SCAN+U and on the same k-points, another state, with opposed spins and no net moment, has a gap that is 0.11 eV wider. The list leaves out further states, from +1.1 up.", "The electrons with a U may settle in several states, and this is the lowest that a search found in this cell. A run that starts from free atoms' orbitals, with high parallel spins, ends instead in another insulating state with moments of 3.2 μB. That lies 130 meV per atom above the lowest state that a search of the orbitals finds, with both on a starting guess that a learned potential had relaxed and DFT hadn't."]}}